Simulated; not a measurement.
{"formula": "Ti3SiN4", "space_group": "Pm-3m", "property": "electron–phonon coupling and superconductivity", "method": {"name": "An attempt at harmonic phonons and their coupling to the electrons by linear response in r²SCAN, without spin–orbit coupling", "program": "dft", "known_error": "In our tests, several metals that have been made had an imaginary phonon in PBEsol, and of the 48 that didn't, three had one in r²SCAN."}, "notes": ["The run wasn't on the structure given, but on the one to which it relaxes again in r²SCAN without moments."], "caution": "The crystal's structure or ground state is in some doubt; see the notes after the results.", "structure": {"cell": {"a": 4.228}, "sites": [["Ti", "3c", 0, 0.5, 0.5], ["Si", "1a", 0, 0, 0], ["N", "1b", 0.5, 0.5, 0.5], ["N", "3d", 0.5, 0, 0]], "relaxed_in": "r²SCAN", "starting_structure": "an ordered model of a disordered alloy, made by putting other elements into a structure from the Materials Project or the Crystallography Open Database and relaxing it with the learned potential PET-OMat"}, "values": {"electron_phonon_coupling_lambda": null, "superconducting_temperature_K": null}, "ground_state": {"method": "r²SCAN", "program": "dft", "energy_above_hull_meV_per_atom": 467, "magnetic_order": "antiferromagnetic", "kind_of_order_is_decided_in_this_method": false}, "notes_on_the_results": {"notes": ["No value is given. The ground state has moments, which a run in PBEsol didn't keep, and this calculation is of the crystal without them.", "In r²SCAN it has an imaginary harmonic phonon, of 43.7i meV at Γ. The crystal may distort, or be held by its atoms' own motion, or the functional may be wrong. Over the three modes of that frequency, N has 76% of the atoms' mean square displacement and Si 24%. Of the mean square motion between N and its nearest neighbours (Ti and Si), 48% is along the bonds and the rest across them. The run stops at the first phonon past about 2.5i meV, so any that it hadn't reached may be more strongly imaginary.", "The remaining notes are on the crystal's structure and ground state.", "The magnetic order is undecided, since the lowest states are too close to rank with confidence. Only some starts reach its moments, and DFT often gives such a metal moments that the real one lacks, so this one's may not be real."]}, "run_times": {"this_property": ["r²SCAN single point, 2 runs (8 atoms): 4 s (128 k-points) and 4 s (1,372 k-points) on 4 vCPUs (AMD EPYC).", "r²SCAN relaxation (8 atoms, 500 k-points, 5 steps): 7 s on 4 vCPUs (AMD EPYC).", "r²SCAN DFPT electron–phonon coupling with its ground state, Boltzmann resistivity and Eliashberg equations, stopped early after an imaginary phonon (8 atoms, 9×9×9 k-mesh, 3×3×3 q-mesh): 2.3 min on 16 vCPUs (AMD EPYC).", "Together these used 38 vCPU-minutes."]}}